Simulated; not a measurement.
{"formula": "MgAg2In2", "space_group": "P-3m1", "property": "relaxed structure and formation energy", "method": {"name": "r²SCAN", "program": "dft", "known_error": "On alloys and other crystals with few anions or none in our tests, it missed measured formation enthalpies by 0.05 eV per atom and volumes by 1.5% on average. Its competing phases and elements may have used any of our builds. Put on one zero, their energies agreed within 0.13 meV per atom in nine of ten, but about one magnetic run in fifty ended in another state."}, "notes": ["A learned potential took the relaxation's first steps, and DFT finished it. No distortion of lower symmetry was looked for, except any that an order of spins or orbitals brings, so the crystal may be unstable against one.", "The hull is built from a list of measured and predicted phases of these elements, in the same method. Most of those were relaxed by a learned potential and then loosely by DFT, which in a few left the potential's cell as it was.", "In our tests the cohesive energies of 22 transition metals missed by 0.4 eV per atom on average, and a compound carries its elements' errors in proportion.", "The states at the Fermi level are averaged over about 0.1 eV.", "The formation energy is relative to hcp Mg, fcc Ag and tetragonal In."], "structure": {"cell": {"a": 4.705, "c": 5.553}, "sites": [["Mg", "1a", 0, 0, 0], ["Ag", "2d", "1/3", "2/3", 0.1397], ["In", "2d", "1/3", "2/3", 0.6392]], "relaxed_in": "r²SCAN", "before_relaxation": {"source": "a guess, made by putting other elements into another crystal's structure, and relaxing or resizing it with learned potentials", "space_group": "P-3m1", "cell": {"a": 4.696, "c": 5.577}, "sites": [["Mg", "1a", 0, 0, 0], ["Ag", "2d", "1/3", "2/3", 0.139], ["In", "2d", "1/3", "2/3", 0.6378]]}}, "values": {"formation_energy_eV_per_atom": -0.13, "energy_above_hull_meV_per_atom": 1, "cohesive_energy_eV_per_atom": 2.58, "band_gap_eV": 0.0, "states_at_fermi_level_per_eV_per_atom": 0.2, "unenhanced_sommerfeld_coefficient_mJ_per_K2_per_mol_of_atoms": 0.46, "density_g_per_cm3": 7.33, "volume_Å3_per_atom": 21.29, "magnetic_order": "none", "dimensions_of_bonding": 3, "is_polar": false, "nearest_neighbours_Å": {"Ag–In": 2.77, "Mg–Ag": 2.82}, "neighbours": {"Mg": "6 Ag at 2.82 Å and 6 In at 3.38 Å", "Ag": "5 In (1 at 2.77, 1 at 2.78 and 3 at 2.98 Å), 3 Mg at 2.82 Å and 3 Ag at 3.13 Å", "In": "5 Ag (1 at 2.77, 1 at 2.78 and 3 at 2.98 Å), 3 In at 3.13 Å and 3 Mg at 3.38 Å"}, "lowest_mixture_of_other_formulas": [{"formula": "MgAg2In", "space_group": "Fm-3m", "share_of_atoms": 0.4, "formation_energy_eV_per_atom": -0.159, "structure_is_from": "the Materials Project"}, {"formula": "AgIn2", "space_group": "Fm-3m", "share_of_atoms": 0.3, "formation_energy_eV_per_atom": -0.066, "structure_is_by_analogy": true}, {"formula": "MgAgIn", "space_group": "P-62m", "share_of_atoms": 0.3, "formation_energy_eV_per_atom": -0.159, "structure_is_from": "Alexandria"}], "energy_above_that_mixture_meV_per_atom": 1}, "notes_on_the_results": {"notes": ["The AgIn₂ in the mixture lies 19 meV per atom below a measured form, which is in space group I4/mcm (COD 1509415).", "Another structure of this formula, one from Alexandria in space group Pmmn, lies 1 meV per atom above the crystal, which counts as a tie, and has nearly the same volume.", "The relaxed crystal is itself among the listed phases, one built by analogy with a form of MgPd₂In₂.", "No lower state came from starting with parallel spins."]}, "run_times": {"relaxation_and_ground_state": ["The learned potential PET-MAD, first guess at the structure, which DFT may not use (5 atoms): 10 s on 4 vCPUs (AMD EPYC).", "r²SCAN single point, 5 runs (5 atoms): from 8 s (448 k-points, light settings) to 10 s (972 k-points) on 4 vCPUs, summing to 45 s.", "r²SCAN relaxation (5 atoms, 448 k-points, 4 steps): 12 s on 4 vCPUs (Intel Xeon).", "r²SCAN relaxation (5 atoms, 972 k-points, 4 steps): 7 s on 16 vCPUs (AMD EPYC).", "r²SCAN single point with band energies (5 atoms, 525 k-points, bands at 231 k-points): 15 s on 4 vCPUs (Intel Xeon).", "Together these used 7.3 vCPU-minutes."]}}